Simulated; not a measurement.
{"film": "amorphous Ga–Zn oxide (Ga:Zn = 1:1)", "defect": "one added H", "method": "Plane-wave PAW DFT in VASP 6.6.1, with the potentials In_d, Ga_d_GW, Zn, O and H, at 450 eV, in a periodic amorphous cell of about 72 metal atoms, made self-consistent at the one k-point (¼, ¼, ¼). Each run begins with a rough one in PBEsol, which in a charged cell gives a BRMIX warning, as it starts from neutral atoms. Every run is a single point at a structure that r²SCAN relaxed in our DFT code, in a cell that a learned potential had quenched. A defect's structure is a minimum from a search about one site. It needn't be the lowest there, nor its charge the stable one. The cell has one defect for about 100 O, and a uniform background cancels any charge. Its O are matched to the perfect film's by the least movement, which also names any vacant site, and a distance from the defect is from the nearest of that site and its H. r²SCAN and LAK are meta-GGAs, and HSE06 is a screened hybrid. A quadrupole coupling, as NMR sees it, is C_Q = eQV_zz/h, where V_zz is the largest principal value in size of the electric field gradient at the nucleus, with the atoms at rest and no spin. η is that tensor's asymmetry, from 0 to 1, and near 1 the sign of C_Q means little. Q is 2.85783 for ²H, −25.58 for ¹⁷O, 772 for ¹¹⁵In, 107 for ⁷¹Ga and 122 for ⁶⁷Zn, in mb (Pyykkö, Mol. Phys. 116, 1328, 2018), the last good to 8%. The cores are frozen, so their polarisation is left out. The atoms described are any H, any hydroxyl's O, the nearest metal to any H on metal and, where electrons are trapped, the nearby metal or pair of metals whose spheres gain most s electrons in r²SCAN. Beside an H, those must also match the metals that hold the electrons in our DFT code. If that leaves no O or no metal, the most changed one is added, which is that within 4 Å whose 1s level the defect moves most, up or down. In, Ga and Zn count as bonded to O within 2.65, 2.35 and 2.5 Å, and to H within 2.45, 2.2 and 2.25, and H to O within 1.3.", "film's_making": "The film is modelled by 8 cubic, periodic and stoichiometric cells of 162 atoms, with no surface and no hydrogen of their own. A learned potential cooled each from a melt, at 10 K/ps from 1,900 to 700 K, at no pressure. r²SCAN relaxed the cells to zero pressure, though a cube keeps a shear stress of about 1 GPa, and aged them: it put a vacancy (neutral, and +2) or a proton at each O, or a hydride beside each metal atom, relaxed, undid that and relaxed again, and kept any form that was over 0.04 eV lower with no O–O or metal–metal bond. A wider search can still find lower ones. A sputtered or ALD film isn't made so, and its structure may differ.", "known_errors": "Against PySCF's r²SCAN with all electrons in 11 small molecules, the gradients at In, Ga and Zn were on average 10 to 12% too small with the usual potentials, and 2 to 4% with semicore ones, which free the next s and p shells. With either they were about 4% too small at O, and 3% too large at H. In four cells of amorphous InGaZnO₄, semicore potentials raised In's by 10%, Ga's by 9% and Zn's by 4%. No value here is corrected for that. In five defects' cells with the usual potentials, a cutoff of 600 eV or four k-points moved an element's in r²SCAN by under 1% on average. No larger cell was tried, and no second code has repeated a film.", "lab_check": "Against seven measured couplings of Zn, Ga and O in crystalline oxides and hydroxides, r²SCAN's median miss was 20%, which misses our bar of 15%, LAK's 20% and HSE06's 18%. r²SCAN's were 20 to 26% too small at three Ga, 43% at the one Zn, and up to 17% too large at three O. With semicore potentials, which we tried afterwards, its median miss was 18%. We found none at In or H, or in a film.", "series": "Quadrupole couplings: added H atoms in amorphous Ga–Zn oxide (Ga:Zn = 1:1)", "cell": {"name": "cell 6, site 89", "atoms_with_no_defect": "Ga36 Zn36 O90", "side_Å": 12.66, "film's_density_g/cm³": 5.17}, "charge": "−1", "hydrogen_is": "a hydroxyl", "atoms_within_4_Å_of_the_defect_or_described_below,_by_their_numbers_in_this_cell,_xyz_in_Å": "H 162: 0.00 0.00 0.00; O 104: 0.57 -0.78 -0.12; O 121: 0.79 1.89 -0.05; Zn 70: 2.08 0.73 -0.88; O 144: -2.09 1.18 -0.15; Zn 45: -0.22 -2.12 -1.32; Ga 13: 0.26 -1.97 1.60; O 117: -1.12 -0.91 2.14; Ga 7: -1.88 0.77 -1.94; O 93: -1.80 -1.08 -1.89; Zn 69: -2.74 -0.27 1.08; Zn 65: 1.03 2.17 1.84; O 106: -0.40 1.47 -2.77; O 148: 1.96 -1.42 2.17; O 89: -0.08 -3.29 0.35; O 102: 2.15 -0.05 -2.77; Ga 25: 0.20 3.55 -0.53; O 83: 3.50 -0.67 -0.47; O 126: 0.88 1.01 3.37; Zn 48: -0.93 0.42 3.60; Ga 22: 3.28 -1.83 0.91; Ga 15: 2.75 -3.86 -1.48; Ga 29: 3.18 -1.55 -2.22", "about_this_form": ["Its H is bonded as at charge +1, and metals nearby trap the two further electrons. Except in Ga-rich films with no In, such forms nearly always lie over their site's form at +1 in HSE06, even with the Fermi level at the conduction edge.", "The film doesn't go back once this defect is undone, so its changes include a lasting rearrangement."], "nuclei": [{"nucleus": "²H of atom 162", "is": "a hydroxyl's H", "neighbours_(and_how_many_O_each_metal_has)": "nearest O at 0.974 and 2.05 Å; its O has Zn at 1.96 Å (4 O), Ga at 2.11 Å (5 O), Zn at 2.27 Å (5 O)", "C_Q_MHz": {"r²SCAN": 0.269, "LAK": 0.268, "HSE06": 0.271}, "η": {"r²SCAN": 0.02, "LAK": 0.02, "HSE06": 0.03}}, {"nucleus": "¹⁷O of atom 104", "is": "a hydroxyl's O", "neighbours_(and_how_many_O_each_metal_has)": "Zn at 1.96 Å (4 O), Ga at 2.11 Å (5 O), Zn at 2.27 Å (5 O); H at 0.974 Å", "from_the_defect_Å": 0.97, "in_the_perfect_film": "Ga at 1.83 Å (4 O), Ga at 1.86 Å (4 O), Zn at 2.03 Å (4 O)", "moved_from_there_Å": 2.93, "in_the_perfect_film_in_r²SCAN": {"C_Q_MHz": 5.18, "η": 0.08}, "C_Q_MHz": {"r²SCAN": -5.86, "LAK": -6.14, "HSE06": -5.91}, "η": {"r²SCAN": 0.17, "LAK": 0.17, "HSE06": 0.18}}, {"nucleus": "⁷¹Ga of atom 15", "is": "a metal with a share of the trapped electrons", "neighbours": "O at 1.87, 1.92 and 1.94 Å; nearest metal Ga at 2.46 Å", "from_the_defect_Å": 4.96, "in_the_perfect_film": "O at 1.84, 1.85, 1.85 and 1.86 Å; nearest metal Ga at 2.93 Å", "moved_from_there_Å": 0.25, "s_electrons_gained_in_r²SCAN": 0.09, "in_the_perfect_film_in_r²SCAN": {"C_Q_MHz": 13.1, "η": 0.45}, "C_Q_MHz": {"r²SCAN": 27.1, "LAK": 27.6, "HSE06": 28.1}, "η": {"r²SCAN": 0.89, "LAK": 0.94, "HSE06": 0.91}}, {"nucleus": "⁷¹Ga of atom 29", "is": "a metal with a share of the trapped electrons", "neighbours": "O at 1.87, 1.90 and 1.99 Å; nearest metal Ga at 2.46 Å", "from_the_defect_Å": 4.18, "in_the_perfect_film": "O at 1.82, 1.83, 1.85 and 1.92 Å; nearest metal Zn at 2.79 Å", "moved_from_there_Å": 0.34, "s_electrons_gained_in_r²SCAN": 0.09, "in_the_perfect_film_in_r²SCAN": {"C_Q_MHz": -18.1, "η": 0.81}, "C_Q_MHz": {"r²SCAN": 20.8, "LAK": 21.8, "HSE06": 21.9}, "η": {"r²SCAN": 0.49, "LAK": 0.59, "HSE06": 0.52}}], "other_atoms_within_4_Å": {"columns": "the atom (and its neighbours), its distance from the defect in Å, C_Q in MHz in the perfect film in r²SCAN, the same here in r²SCAN, LAK and HSE06, and η here in r²SCAN", "rows": ["O 121 (GaZn2) 2.05 5.03 4.80 4.60 4.92 0.53", "Zn 70 (5 O, was 4 O) 2.38 -22.8 -21.3 -21.7 -22.2 0.66", "O 144 (Ga2Zn) 2.41 5.16 4.96 4.68 5.15 0.40", "Zn 45 (4 O) 2.50 24.6 33.9 34.3 34.0 0.55", "Ga 13 (5 O, was 4 O) 2.55 -14.8 25.2 25.9 26.2 0.36", "O 117 (GaZn3) 2.58 -4.25 -3.56 -3.42 -3.71 0.95", "Ga 7 (4 O) 2.81 -11.1 6.3 6.4 6.6 0.81", "O 93 (Ga2Zn) 2.82 5.93 4.76 4.41 4.96 0.60", "Zn 69 (5 O) 2.96 -19.8 -17.2 -17.6 -17.5 0.92", "Zn 65 (4 O) 3.03 30.2 27.9 28.1 28.5 0.75", "O 106 (Ga2Zn) 3.16 4.83 4.85 4.56 5.03 0.78", "O 148 (Ga3) 3.25 5.98 6.18 5.79 6.38 0.14", "O 89 (Ga2Zn) 3.31 5.91 4.77 4.56 4.91 0.60", "O 102 (Ga2Zn) 3.51 4.73 -5.06 -4.76 -5.30 0.87", "Ga 25 (4 O) 3.60 -14.8 -16.3 -16.2 -17.0 0.80", "O 83 (Ga2Zn) 3.60 4.58 -4.25 -4.04 -4.42 0.87", "O 126 (GaZn2) 3.62 4.68 4.82 4.51 4.94 0.92", "Zn 48 (4 O) 3.74 18.7 16.7 16.9 17.1 0.20", "Ga 22 (4 O) 3.86 -17.3 -19.5 -19.6 -20.5 0.56"]}, "run_times": ["r²SCAN ground state, with core levels and field gradients, in VASP, 2 runs (162 to 163 atoms): 529 to 531 s each on 16 vCPUs (AMD EPYC).", "LAK ground state, with core levels and field gradients, in VASP (163 atoms): 571 s on 16 vCPUs (Intel Xeon).", "HSE06 ground state, with core levels and field gradients, in VASP (163 atoms): 2,813 s on 16 vCPUs (Intel Xeon)."]}